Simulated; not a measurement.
{"formula": "Ti2TaPd9", "space_group": "P4/mmm", "property": "magnetic ground state among collinear orders", "method": {"name": "r²SCAN", "program": "dft", "known_error": "On metals with no moment on V to Ni or in an f shell in our tests, it told rightly whether a magnet has a net moment or is an antiferromagnet in 4 of 7, gave moments to 7 of 18 that have no magnetic order, and made weak magnets' moments several times too large. Its competing phases and elements may have used any of our builds. Put on one zero, their energies agreed within 0.13 meV per atom in nine of ten, but about one magnetic run in fifty ended in another state."}, "notes": ["The moments are spins alone, and a site's is that within a sphere whose radius is about 0.4 of its atom's shortest bond.", "The values with spin–orbit coupling rest on a further run, with no atom moved and the spins started along c. All the others leave it out.", "r²SCAN can give a metal moments that are too large, or that the real one lacks, and can choose the wrong order."], "caution": "Some of these results are doubtful; see the notes after them.", "values": {"magnetic_order": "antiferromagnetic", "kind_of_order_is_decided_in_this_method": true, "net_moment_μB_per_formula_unit": 0.0, "site_moments_μB": {"Ti": [0.54, -0.54], "Ta": [0.09, -0.09]}, "with_spin_orbit": {"sizes_of_spin_moments_μB": {"Ti": 0.52}}, "without_it_on_the_same_k_points": {"sizes_of_spin_moments_μB": {"Ti": 0.54}}, "list_of_orders": [{"order": "the ground state's order (spins opposed in all of the Ti–Ti pairs at 3.78 Å, all at 3.91 Å and none at 7.95 Å)", "energy_meV_per_magnetic_atom": -5.6}, {"order": "spins opposed in all of the Ti–Ti pairs at 3.78 Å, all at 3.91 Å and all at 7.95 Å", "energy_meV_per_magnetic_atom": -4.3}, {"order": "parallel spins", "energy_meV_per_magnetic_atom": 0}, {"order": "spins opposed in none of the Ti–Ti pairs at 3.78 Å, half at 3.91 Å and none at 7.95 Å", "energy_meV_per_magnetic_atom": 3.8}]}, "structure": {"cell": {"a": 3.915, "c": 11.722}, "sites": [["Ti", "2g", 0, 0, 0.339], ["Ta", "1a", 0, 0, 0], ["Pd", "1c", 0.5, 0.5, 0], ["Pd", "2e", 0, 0.5, 0.5], ["Pd", "2h", 0.5, 0.5, 0.3321], ["Pd", "4i", 0, 0.5, 0.1655]], "relaxed_in": "r²SCAN", "starting_structure": "a calculated one from the Alexandria database"}, "ground_state": {"method": "r²SCAN", "program": "dft", "energy_above_hull_meV_per_atom": 51}, "notes_on_the_results": {"notes": ["By their coarse meshes of k-points, the list's energies can be several meV off.", "Spins are opposed in all of the Ti–Ti pairs at 3.78 Å and in all at 3.91 Å.", "This is the lowest state found from 14 collinear starts. The list's distances and energies, per Ti, are from rougher runs with fewer k-points, on the structure relaxed from parallel spins. With the full k-points, and relaxed only where that promised a gain, this state lies 8.6 meV per Ti below parallel spins. Relaxing this order promised next to no gain, so its structure is the one to which the parallel start relaxed. The list leaves out further states, from +5.3 up."]}}